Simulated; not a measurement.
{"formula": "HfO2", "space_group": "P2_1/c", "property": "point defect", "of": {"defect": "interstitial Mn"}, "method": {"name": "r²SCAN supercell at one k-point, searched from several starting structures in PBEsol, corrected for its size, and set against HSE06's band edges, with the energies of the states that are stable or nearly so from a larger supercell of 144 atoms", "program": "VASP 6.6.1, with our DFT code for the band edges and the permittivity, and pydefect 0.10.1 for the correction", "known_error": "Twenty-nine levels of Ti to Cu, nearly all in tetrahedral semiconductors, were 0.2 eV from measured ones on average, but both in gaps of over 3.5 eV were 0.8 too high; formation energies were 0.5 eV off for Schottky and Frenkel pairs, nearly all in halides, and a like calculation of neutral oxygen vacancies was 0.8 eV off; those tests had no larger supercell."}, "notes": ["Charges from +5 to −3 were calculated, in a supercell of 72 atoms whose images lie 9.5 Å apart. There, at one mean-value k-point, away from Γ, VASP relaxed 68 defect structures with PBEsol, and then, with r²SCAN, the best at each charge that the defect held. A relaxation stops, often at its first step in the second functional, once it is predicted to gain under 4 meV more in the first or 8 meV in the second, and that gain is counted. One that runs out of steps may have up to 50 meV left. The size correction (after Kumagai and Oba) uses a static permittivity of 15 to 20 by axis.", "The remaining notes are on the crystal's structure and ground state.", "The gap in r²SCAN is typically 20 to 30% too narrow, by our tests."], "structure": {"cell": {"a": 5.115, "b": 5.181, "c": 5.296, "beta": 99.48}, "sites": [["Hf", "4e", 0.2238, 0.0419, 0.2918], ["O", "4e", 0.0519, 0.7424, 0.5216], ["O", "4e", 0.4302, 0.1667, 0.6556]], "relaxed_in": "r²SCAN", "starting_structure": "a measured one from the Crystallography Open Database"}, "values": {"host_band_gap_eV": 5.69, "stable_charges": [4, 3, 2, 1, -1, -2], "further_charges_may_be_stable": true, "transition_levels": [{"charges": "+4/+3", "above_valence_band_eV": 0.47, "below_conduction_band_eV": 5.21}, {"charges": "+3/+2", "above_valence_band_eV": 2.16, "below_conduction_band_eV": 3.53}, {"charges": "+2/+1", "above_valence_band_eV": 3.91, "below_conduction_band_eV": 1.78}, {"charges": "+1/-1", "above_valence_band_eV": 4.67, "below_conduction_band_eV": 1.02}, {"charges": "-1/-2", "above_valence_band_eV": 5.33, "below_conduction_band_eV": 0.36}], "formation_energy_with_fermi_level_at_valence_band_top_eV": {"+4": -6.91, "+3": -6.43, "+2": -4.28, "+1": -0.36, "0": 4.35, "-1": 8.97, "-2": 14.3, "-3": 20.03}, "formation_energy_with_fermi_level_in_mid_gap_eV": 1.41, "growth_for_these_energies": {"favours_the_defect": "most", "chemical_potentials_from_elements_at_0_K_eV": {"Mn": 0.0}, "in_equilibrium_with": ["elemental Mn"]}, "unpaired_electrons": {"+4": 3, "+3": 4, "+2": 3, "+1": null, "-1": 2, "-2": 1}, "capture_of_a_carrier": {"charge_before": 3, "captures": "electron", "zero_phonon_line_eV": 3.53, "relaxation_energy_eV": 1.09, "mean_phonon_energy_meV": 58, "huang_rhys_factor": 18.7, "classical_barrier_to_nonradiative_capture_eV": 1.36, "emission_peak_if_radiative_eV": 2.44, "emission_width_at_300_K_eV": 0.66}}, "ground_state": {"method": "r²SCAN", "program": "our DFT code", "energy_above_hull_meV_per_atom": 0, "magnetic_order": "none"}, "notes_on_the_results": {"notes": ["Aligned by the mean electrostatic potential, HSE06's valence-band top lies 0.69 eV below r²SCAN's, and its conduction-band bottom 0.45 eV above r²SCAN's, whose gap is 4.55 eV with the supercell's settings. These values leave out spin–orbit coupling, which hardly changes the ground state's gap. Unless it is said below, a deep level stays put while those edges move, so its depth changes by that edge's shift.", "With r²SCAN, VASP also relaxed the states that are stable or nearly so in a larger supercell, of 144 atoms whose images lie 12.4 Å apart, and corrected them likewise. That changed their energies by −0.08 eV at +4, −0.01 eV at +3, +0.01 eV at +2, −0.02 eV at +1, −0.01 eV at 0, +0.01 eV at −1, −0.02 eV at −2 and −0.01 eV at −3. The results include those changes, while the structures, the relaxation that follows a capture and any other state's energy are the first cell's. Counting from the valence-band top, the first cell alone gave (+4/+3) at 0.40 eV; (+3/+2) at 2.14 eV; (+2/+1) at 3.94 eV; (+1/−1) at 4.65 eV; (−1/−2) at 5.36 eV.", "The level (+1/−1) takes more than one electron at once, but there the charge 0 lies 0.05 eV higher, so near that a negative U isn't shown.", "At a charge of +3, with four unpaired electrons and 92% of the atoms' spin on one Mn, it has 4 O at 1.85 to 1.89 Å. At a charge of +2, with three unpaired electrons and 92% of the atoms' spin on one Mn, it has 4 O at 1.90 Å. At a charge of +4, with three unpaired electrons and 91% of the atoms' spin on one Mn, it has 5 O at 1.83 to 1.87 Å. At a charge of +1, with two unpaired electrons and 90% of the atoms' spin on one Mn, it has 4 O at 1.96 Å. At a charge of −1, with two unpaired electrons and 79% of the atoms' spin on one Mn, it has 4 O at 1.92 to 2.25 Å.", "At a charge of −3 it or the atoms near it can rearrange, but the best such structure that was found misses being stable by 0.05 eV where it comes nearest: it has 4 O at 1.97 to 2.13 Å.", "At a charge of +3 the defect can capture an electron from the conduction-band bottom, which frees 3.53 eV. The atoms then move, by 3.0 amu^½ Å in mass-weighted distance, and give 1.09 eV to phonons, so the emission peaks at 2.44 eV. Of that relaxation, 0.34 eV is the correction for the cell's size, mostly for the ions' polarisation beyond it. The motion and its forces are only those within the cell. By the forces that set off that motion, the phonons' mean energy is 58 meV, and so the Huang–Rhys factor is 19. That makes the band 0.59 eV wide at half its height in the cold, and 0.66 eV at 300 K. The two states' parabolas cross 1.4 eV up, which is the classical barrier to capture without light. Any error in HSE06's gap passes into these energies. Stiff modes rule the phonons' mean energy, so the Huang–Rhys factor is a lower bound. This isn't the light of a transition within Mn's own d or f shells, which wasn't calculated. In our tests in GaN, this method's emission peaks were 0.15 to 0.9 eV too low.", "Where Mn has a partly filled d or f shell, its levels are less sure, since r²SCAN misplaces such a shell. The spin isn't settled, since in the first supercell, with four unpaired electrons the charge of +1 lies only about 0.02 eV higher than with two.", "With the Fermi level less than 2.14 eV above the valence-band top its energy is below zero, so it would form until it had pushed the Fermi level back.", "The size correction reaches 2.5 eV in the first supercell, so the energy at a charge of +4 and +3 is less sure. The level (+4/+3) lies inside r²SCAN's own valence band, and would leave the gap if it moved with that edge to HSE06's. The level (−1/−2) lies inside r²SCAN's own conduction band, and would leave the gap if it moved with that edge to HSE06's. By this method, the last hole at a charge of +4 is bound hardly more deeply, if at all, than one that traps itself in the perfect crystal, which gains 0.40 eV with its self-interaction avoided. So it may belong or pass to the host, and that charge may not be stable. Its structure at a charge of −2 isn't described here, and may differ by bonds that are broken or made. Only its likeliest places were calculated, so a lower one may have been missed. Only the nearest neighbours are listed, so longer bonds may be left out. HSE06 often makes so wide a gap too narrow, by a few tenths of an eV or, in the widest, by over 2 eV, so levels may lie further from one edge or both than is given, and one just inside the true gap may be missed. The edges' error also passes into the formation energies of charged states, and of those with a shallow or localised carrier.", "The functionals r²SCAN and HSE06 agree that this defect can turn positive (a donor level) or negative (an acceptor level), but not on its charges: in r²SCAN it is stable at a charge of +4, +3, +2, +1, −1 and −2; in HSE06 at +4, +3, +2, +1, 0, −1 and −2. A level counts here however deep it is, and needn't dope the crystal. Further charges may be stable in r²SCAN. The defect has no settled list of charges in DD-RSH-CAM. Of the levels that can be compared, (+4/+3) differs most: r²SCAN and HSE06 put it 8% and 0% of the way up their gaps, and differ by 8% of the gap. Levels that aren't settled in DD-RSH-CAM are left out of this comparison, and the functionals may differ more on those. These results aren't independent: each hybrid starts from r²SCAN's structures and spins and tries no other charge, and r²SCAN takes HSE06's band edges.", "Across a series of dopants between the atoms in this crystal, r²SCAN, HSE06 and DD-RSH-CAM agree on the trend of the levels that all three give as values. Among 7 dopants, 33 pairs of those levels have the same charges and lie at least 5% of the gap apart in some functional, and all three put 33 of these pairs in the same order. That leaves out any level that one of them doesn't settle, on which they may agree less. On whether a dopant can turn positive, negative, both or neither anywhere in the gap, they agree for 6 of the 6 whose stable charges all three give."]}, "run_times": {"this_property": ["Our DFT code, r²SCAN single point (12 atoms, 72 k-points): 15 s on 4 vCPUs (Intel Xeon).", "Our DFT code, HSE06 single point with band energies (12 atoms, 40 k-points, bands at 5 k-points): 63 s on 16 vCPUs (Intel Xeon).", "Our DFT code, r²SCAN single point with band energies (12 atoms, 126 k-points, bands at 4 k-points): 15 s on 4 vCPUs (Intel Xeon).", "Our DFT code, r²SCAN DFPT Γ-point phonons, permittivity and Born charges with their ground state (12 atoms, 72 k-points, further k-points of its own for the field's response): 29 s on 16 vCPUs (Intel Xeon).", "pydefect, finite-size charge corrections, 82 runs: 2 to 5 s each on 4 vCPUs (AMD EPYC), summing to 3.4 min.", "Its runs, timed or not, include those on the perfect crystal, and any on an element, but not those behind its hull of competing phases."]}}